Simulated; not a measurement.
{"formula": "Cu2RhBr6", "space_group": "C2/m", "property": "band gap", "method": {"name": "HSE06, without phonons or spin–orbit coupling", "program": "dft", "known_error": "In our tests HSE06 and r²SCAN disagreed on which magnets are half-metals, as on Co₂MnSi and Co₂FeSi, and we have no test of one spin's gap against measurement."}, "notes": ["HSE06 exaggerates a metal's splitting of the spins, and can make a half-metal of one that really has no such gap, or no moments.", "The calculation keeps the crystal's symmetry, so it could miss a gap that needs orbitals or charges to order, or atoms to pair.", "The remaining notes are on the crystal's structure and ground state.", "r²SCAN binds monovalent Cu in halides too weakly against divalent Cu and the metal, by 0.3 to 0.5 eV for each Cu atom in our tests against measurement. So it makes the real CuCl, CuBr and CuI unstable, and halides with less Cu too stable.", "Without a U, r²SCAN+rVV10 can turn an insulating oxide or halide with moments into a metal.", "r²SCAN+rVV10 can give a metal moments that are too large, or that the real one lacks, and can choose the wrong order."], "caution": "The crystal's structure or ground state is in some doubt; see the notes after the results.", "structure": {"cell": {"a": 14.021, "b": 3.62, "c": 8.643, "beta": 101.98}, "sites": [["Cu", "4i", 0.3272, 0, 0.6432], ["Rh", "2a", 0, 0, 0], ["Br", "4i", 0.1378, 0, 0.5352], ["Br", "4i", 0.1733, 0, 0.1481], ["Br", "4i", 0.4596, 0, 0.174]], "relaxed_in": "r²SCAN+rVV10", "starting_structure": "a calculated one from the Alexandria database"}, "values": {"band_gap_eV": 0.0, "gap_of_one_spin_eV": 1.95, "sizes_of_the_largest_moments_within_atomic_spheres_μB": {"Cu": 0.3}}, "ground_state": {"method": "r²SCAN+rVV10", "program": "dft", "energy_above_hull_meV_per_atom": 25, "band_gap_eV": 0.0, "magnetic_order": "ferromagnetic", "kind_of_order_is_decided_in_this_method": false}, "notes_on_the_results": {"notes": ["It is a half-metal in HSE06: the majority spin has a gap of 1.95 eV, with the Fermi level about 1.0 eV above the gap's lower edge.", "In r²SCAN+rVV10 it is a half-metal too.", "The remaining notes are on the crystal's structure and ground state.", "The magnetic order is undecided, since the lowest states are too close to rank with confidence."]}, "run_times": {"this_property": ["HSE06 single point with band energies (9 atoms, 80 k-points, bands at 10 k-points, spin-polarised): 97 s on 16 vCPUs (Intel Xeon).", "PBEsol+U single point (9 atoms, 15 k-points, spin-polarised): 7 s on 4 vCPUs (Intel Xeon).", "HSE06 single point (9 atoms, 80 k-points, spin-polarised): 70 s on 16 vCPUs (Intel Xeon).", "Together these used 45 vCPU-minutes."]}}